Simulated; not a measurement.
{"material": "amorphous As₃₅Sb₃₁Se₃₄", "nominal_atomic_percent": {"As": 35.0, "Sb": 31.0, "Se": 34.0}, "how_its_cells_were_made": "A learned potential (a NEP) cooled 6 melts of about 100 atoms (starting temperature 1200 K) at 0.7 K/ps, under 0.3 GPa, and another, PET-MAD, annealed them. VASP, in r²SCAN+rVV10 without spin, then relaxed each glass's atoms and volume at 0 K. The melts were cooled under a load, which was chosen to bring six trial glasses near their measured densities. So fast a quench leaves more disorder than a real glass has, and the composition may really crystallise or unmix.", "cell": "Number 4 of 6. One cell's values scatter about the glass's.", "atoms_in_the_cell": {"As": 35, "Sb": 31, "Se": 34}, "structure": {"method": "A learned potential's quench, last relaxed in r²SCAN+rVV10 by our DFT code.", "cubic_cell_side_angstrom": 14.339, "positions_angstrom": {"As": [[7.62, 2.75, 11.25], [5.69, 4.82, 2.0], [10.37, 2.5, 8.83], [12.72, 13.28, 3.9], [3.12, 6.93, 0.56], [8.14, 5.06, 2.16], [2.81, 3.8, 4.01], [10.86, 3.17, 3.1], [10.99, 3.86, 6.84], [0.16, 10.66, 11.28], [5.47, 3.28, 0.07], [7.86, 7.49, 9.0], [11.61, 11.55, 2.51], [9.61, 1.6, 12.12], [7.4, 4.3, 13.21], [9.36, 14.19, 3.7], [8.58, 3.35, 3.87], [5.0, 8.41, 1.15], [9.82, 6.7, 5.05], [13.49, 10.08, 9.03], [2.35, 2.5, 2.0], [9.35, 3.06, 14.14], [5.21, 1.1, 4.06], [8.49, 14.16, 13.4], [5.23, 3.58, 4.07], [8.84, 4.68, 5.99], [3.23, 0.32, 2.77], [7.75, 6.89, 3.78], [12.45, 12.17, 6.09], [13.57, 12.87, 10.53], [11.55, 2.08, 5.17], [8.37, 8.82, 2.39], [9.01, 10.11, 4.38], [9.18, 12.0, 2.71], [8.8, 4.27, 9.7]], "Sb": [[9.74, 6.02, 11.54], [2.23, 6.22, 3.0], [12.54, 6.43, 7.51], [6.19, 1.41, 9.02], [3.02, 5.96, 9.23], [7.87, 10.03, 8.12], [7.43, 8.64, 12.73], [2.76, 11.7, 14.14], [12.02, 9.35, 3.97], [10.82, 8.23, 1.53], [2.57, 0.47, 9.77], [2.47, 8.11, 6.06], [0.22, 13.42, 7.3], [11.2, 9.33, 10.21], [13.99, 3.96, 8.13], [6.35, 12.76, 1.1], [14.33, 5.32, 12.37], [3.41, 10.27, 2.3], [7.25, 0.88, 2.33], [6.09, 6.53, 7.16], [3.9, 5.07, 13.08], [6.71, 12.83, 11.85], [14.14, 2.9, 5.05], [8.6, 13.5, 6.16], [0.77, 12.12, 3.41], [4.03, 14.26, 0.25], [14.27, 0.47, 0.09], [11.63, 5.83, 3.19], [10.67, 12.52, 13.52], [0.71, 8.52, 14.07], [4.15, 12.18, 7.66]], "Se": [[7.8, 1.52, 6.67], [1.89, 11.58, 6.44], [8.42, 10.81, 11.64], [4.34, 8.51, 7.85], [11.98, 6.8, 10.51], [7.52, 13.57, 9.5], [0.24, 8.04, 8.4], [0.4, 0.17, 11.84], [1.11, 0.65, 5.47], [5.05, 9.5, 13.32], [1.78, 3.73, 13.53], [5.27, 11.76, 3.26], [11.01, 13.71, 7.27], [13.75, 6.43, 0.44], [4.24, 7.37, 4.21], [2.17, 5.59, 6.79], [6.17, 7.63, 10.71], [1.48, 3.94, 10.02], [13.55, 6.21, 5.08], [6.99, 9.7, 5.64], [12.88, 9.87, 12.85], [0.29, 12.25, 0.72], [1.37, 7.44, 11.78], [11.72, 0.38, 0.29], [5.25, 4.66, 8.81], [3.14, 12.22, 10.03], [10.91, 4.78, 13.53], [10.38, 9.6, 7.66], [12.49, 2.78, 9.94], [4.47, 1.35, 11.22], [11.25, 12.91, 10.98], [4.07, 0.46, 7.44], [14.29, 2.39, 2.4], [0.17, 9.56, 3.2]]}}, "density": {"method": "The volume that VASP's r²SCAN+rVV10 gave after the learned potential's quench.", "known_error": "It was about 4% under the measured density in 32 chalcogenide glasses and films.", "g_per_cm3": 5.12}, "thermal_conductivity": {"method": "Calculated by the harmonic theory of Allen and Feldman, in r²SCAN+rVV10 without spin, by our plane-wave PAW DFT code. That relaxed the cell's atoms again at its volume, to 0.003 eV/Å, and found its force constants by perturbation theory, at 300 eV and Γ. They were interpolated to 4×4×4 wavevectors. The long-ranged forces of the Born charges are left out in this cell, where the filled and empty levels at that k-point, which may be a defect's, lie within 0.5 eV, and the levels there are smeared by 0.05 eV. A mode's diffusivity sums its couplings to the others by the heat flux, and we gave that sum's delta function a Gaussian's standard deviation of 0.37 meV, which is four spacings of the lower half of the modes. The modes have Bose–Einstein statistics, and the structure is frozen at every temperature. Anharmonicity, the long free paths of sound waves, any electrons' heat and a film's interfaces are left out.", "known_error": "It usually reads low, and it failed its check on changes. For about 35 chalcogenide glasses and films at room temperature, it gave a median of about 0.75 of the measured value, and 0.6 to 1.15 for eight in ten. Most bulk selenides read about 0.7, as did Ge₂Sb₂Te₅, the best-measured film, while one laboratory's films and two Te-rich glasses mostly read high. It followed the changes among bulk Ge–Ga–Se glasses, but among like tellurides it did worse than assuming none. Other temperatures are unchecked, and many such glasses soften or crystallise below 600 K.", "at_300_k_w_per_m_k": 0.148, "along_x_y_and_z_at_300_k_w_per_m_k": [0.149, 0.144, 0.152], "by_temperature_w_per_m_k": {"100 K": 0.136, "150 K": 0.143, "200 K": 0.146, "250 K": 0.148, "300 K": 0.148, "400 K": 0.149, "500 K": 0.15, "600 K": 0.15}}, "run_times": ["r²SCAN+rVV10 relaxation, perturbation theory and Allen–Feldman sums in our DFT code (100 atoms): 1,003 s on 16 vCPUs (AMD EPYC)."]}